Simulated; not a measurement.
{"series": "Knocking F off α-cristobalite SiO₂(101) with 4.9 F per nm², from atom 100", "what_changes": "the kick's angle from the normal, at one azimuth", "about": "These values are gathered from the members' own records, and the series may have further members that aren't given here. A pair of members is compared in the methods that have both. The methods disagree on it if two put it in opposite orders, each by more than any stated margin, and it's otherwise too close to tell if one is within that margin. Signs are counted likewise. A percentage is null where the mean size is within the margin. Agreement between methods doesn't show that they're right.", "quantities": [{"quantity": "the least kick that takes it off, in eV", "methods_and_checks": ["Molecular dynamics in r²SCAN in VASP, on few k-points, with each threshold found to within 3%. Where surfaces are compared, each has one site, chosen for its few bonds to the host, and beside a foreign atom if any is. It needn't be the easiest site. A group's atoms all get the same velocity, and the threshold for a recoil of just one of them could be quite different. A sample was searched again in other functionals. Three thresholds in r²SCAN were checked against electron-beam damage. A threshold's largest part is the energy to free an atom, which was checked by 24 elements' cohesive energies, without zero-point or spin–orbit terms. In r²SCAN those are a mean of 0.36 eV (6%) off, and the differences between elements 0.51 eV (25%), of which 94% have the right sign. The three thresholds meet the marks that were set beforehand, and those differences miss theirs, of 20%. Neither check has a surface of this sort, so it's unchecked."], "members": [{"member": "0°", "r²SCAN": 8.18}, {"member": "25°", "r²SCAN": 8.07}, {"member": "50°", "note": "After a weaker kick it comes back while moving fast sideways, and might then bounce off.", "r²SCAN": 8.66}]}, {"quantity": "the frozen removal energy, in eV", "methods_and_checks": ["In VASP, on few k-points. The energy to take the kicked atoms far away with every atom frozen, theirs and the slab's, as single points on the r²SCAN structure. The slab and the free atoms are each neutral, and each the lowest that a few starting spins led to. The other methods start from r²SCAN's electronic states, and only rVV10 has long-range dispersion. Nothing relaxes, so it's more than a desorption energy. It can't be measured."], "members": [{"member": "0°", "r²SCAN": 7.06, "r²SCAN+rVV10": 7.1, "PBEsol": 7.38, "RPBE": 6.74, "HSE06": 6.93}, {"member": "25°", "r²SCAN": 7.06, "r²SCAN+rVV10": 7.1, "PBEsol": 7.38, "RPBE": 6.74, "HSE06": 6.93}, {"member": "50°", "r²SCAN": 7.06, "r²SCAN+rVV10": 7.1, "PBEsol": 7.38, "RPBE": 6.74, "HSE06": 6.93}], "agreement": {"margin": 0.1, "all methods": {"on_each_member's_sign": {"agree": 3, "disagree": 0}, "on_each_pair's_order": {"agree": 0, "disagree": 0, "too_close_to_tell": 3}}, "r²SCAN+rVV10 against r²SCAN": {"on_each_member's_sign": {"agree": 3, "disagree": 0}, "on_each_pair's_order": {"agree": 0, "disagree": 0, "too_close_to_tell": 3}, "mean_difference": 0.04, "mean_absolute_difference_as_percent_of_the_mean_size": 0.6, "mean_absolute_difference_in_changes_between_members_as_percent_of_their_mean_size": null}, "PBEsol against r²SCAN": {"on_each_member's_sign": {"agree": 3, "disagree": 0}, "on_each_pair's_order": {"agree": 0, "disagree": 0, "too_close_to_tell": 3}, "mean_difference": 0.32, "mean_absolute_difference_as_percent_of_the_mean_size": 4.5, "mean_absolute_difference_in_changes_between_members_as_percent_of_their_mean_size": null}, "RPBE against r²SCAN": {"on_each_member's_sign": {"agree": 3, "disagree": 0}, "on_each_pair's_order": {"agree": 0, "disagree": 0, "too_close_to_tell": 3}, "mean_difference": -0.32, "mean_absolute_difference_as_percent_of_the_mean_size": 4.5, "mean_absolute_difference_in_changes_between_members_as_percent_of_their_mean_size": null}, "HSE06 against r²SCAN": {"on_each_member's_sign": {"agree": 3, "disagree": 0}, "on_each_pair's_order": {"agree": 0, "disagree": 0, "too_close_to_tell": 3}, "mean_difference": -0.13, "mean_absolute_difference_as_percent_of_the_mean_size": 1.8, "mean_absolute_difference_in_changes_between_members_as_percent_of_their_mean_size": null}}}]}